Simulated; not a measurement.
{"formula": "Ba3Pt2Zn4", "space_group": "C2/m", "property": "plasma frequency and Fermi velocity", "method": {"name": "r²SCAN", "program": "The DFT code and BoltzTraP2 26.3.1", "known_error": "In our tests on 28 metals, its plasma frequencies missed the measured ones by 13% in the median and were mostly too high, most of all in the magnets Fe and FeSn, at 1.7 and 2.6 times the measured."}, "notes": ["BoltzTraP2 interpolated the bands from 713 irreducible k-points. The sums over the Fermi surface are at 300 K, without spin–orbit coupling. The plasma frequency is Drude's, unscreened. All electrons are taken to have one mean free path λ, which isn't calculated. Correlations that make electrons heavier are left out."], "values": {"plasma_frequency_eV": 3.14, "rms_fermi_velocity_1e5_m_per_s": 4.0, "resistivity_times_mean_free_path_1e-16_ohm_m2": 22.3, "lowest_plasma_frequency_eV": 2.33, "highest_plasma_frequency_eV": 3.7, "resistivity_times_mean_free_path_along_best_axis_1e-16_ohm_m2": 17.2, "resistivity_times_mean_free_path_along_worst_axis_1e-16_ohm_m2": 33.9}, "structure": {"cell": {"a": 11.877, "b": 4.388, "c": 9.701, "beta": 111.18}, "sites": [["Ba", "2a", 0, 0, 0], ["Ba", "4i", 0.3914, 0, 0.315], ["Pt", "4i", 0.3256, 0, 0.7039], ["Zn", "4i", 0.1633, 0, 0.4315], ["Zn", "4i", 0.2721, 0, 0.9377]], "relaxed_in": "r²SCAN", "starting_structure": "a calculated one from the Alexandria database"}, "ground_state": {"method": "r²SCAN", "program": "dft", "energy_above_hull_meV_per_atom": 57, "magnetic_order": "none"}, "notes_on_the_results": {"notes": ["The plasma frequency is 3.70 eV along b, 3.23 at 2° from c and 2.33 at 2° from the normal to the bc plane, with a root mean square of 3.14. On their own k-mesh, these sums have 0.62 states per eV and atom at the Fermi level.", "The resistivity times λ is 17.2 × 10⁻¹⁶ Ω m² along b, 21.2 at 9° from c and 33.9 at 9° from the normal to the bc plane, with a harmonic mean of 22.3.", "The remaining notes are on the crystal's structure and ground state.", "Another structure of this formula, one from Alexandria in space group C2/m too but with its atoms arranged differently, lies 20 meV per atom below the crystal."]}, "run_times": {"this_property": ["r²SCAN single point with band energies, 5 runs (9 atoms, 240 k-points): from 10 s (bands at 112 k-points) to 25 s (bands at 320 k-points) on 16 vCPUs (AMD EPYC), summing to 1.7 min.", "BoltzTraP2, band interpolation and Boltzmann transport, 3 runs (9 atoms, 6 bands): from 4 s (112 irreducible k-points) to 6 s (713 irreducible k-points) on 4 vCPUs (AMD EPYC), summing to 14 s.", "Together these used 28 vCPU-minutes."]}}